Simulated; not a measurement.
{"material": "amorphous B₅₆La₂₆Si₁₈ oxide", "family": "silicate glasses and oxynitrides", "design": {"base": "B", "second": "Si", "second_percent": 18, "third": "La", "third_percent": 26, "fourth": null, "fourth_percent": 0, "nitrogen": 0}, "nominal_atomic_percent": {"B": 21.62, "La": 10.04, "O": 61.39, "Si": 6.95}, "method": "The learned potential PET-MAD-S 1.6 cooled 6 melts of about 101 atoms (starting temperature 3400 to 3900 K) at 95 to 110 K/ps, with its pressure corrected to DFT's, to 45% of their starting temperature, and then to 300 K in a few ps. r²SCAN+rVV10 then relaxed each glass's atoms and volume at 0 K. Springs kept the hot anions from pairing. So fast a quench leaves more disorder than a real glass has, and the composition may really crystallise or unmix. VASP then calculated the cells in r²SCAN+rVV10 at one k-point, without spin. A cell counts as relaxed if no force is over 0.15 eV/Å. A learned potential proposes how the ions follow a strain or a field, and directions in which it slides are pinned. That can leave one cell's modulus a fifth too high. The moduli are Voigt's averages, an upper bound. Neighbours are counted within 1.32 times the cation's usual distance to its three nearest anions, and their means are over the cations. The mean bond length averages each kind of bond's median. The formation energy is from the elements' crystals and molecules, whose runs had their own cutoff and k-meshes, with no correction. ε∞ and the Born charges are plain r²SCAN's. The spectrum is VASP's r²SCAN+U, with a U of 3 eV on La's 4f shell, in Dudarev's form. It is of independent electrons on a 2×2×2 mesh, with the empty bands raised by HSE06's shift from r²SCAN+U's levels. Tauc's line is fitted where α is 30,000 to 200,000 per cm, and no gap is given where it ends well below the cells' lowest transitions. The index is at 633 nm, from ε∞ in a finite field, with that spectrum's dispersion.", "check_against_measurements": {"summary": "Against measurements on dense films and bulk glasses of oxides and oxynitrides, this method's mean error, and its root-mean-square error in a change, were: density 1% low and 5% (45 cases); Young's modulus 18% low and 21% (29 cases); index 1% high and 3% (34 cases); dielectric constant κ 3% low and 37% (76 cases); Tauc gap 13% low and 23% (31 cases, and 1 with no value). Over amorphous materials of all sorts, they were 1% high and 2% for 50 bond lengths, and 1% high and 13% for 53 coordination numbers. No formation energy or thermal conductivity was compared. Those cases had no U on La, so the Tauc gap and the index with it haven't been compared with measurements.", "properties": {"density": {"bar": "met", "least_change_taken_as_resolved": "12%"}, "Young's modulus": {"bar": "missed, with an error in a change of 21% (23% among films), against a bar of 11% and 64% for predicting no change", "least_change_taken_as_resolved": "26%"}, "refractive index": {"bar": "missed, with an error in a change of 4.1% among films, against a bar of 3.5% and 19% for predicting no change", "least_change_taken_as_resolved": "7%"}, "dielectric constant κ": {"bar": "missed, with an error in a change of 37% (45% among films), against a bar of 15% and 90% for predicting no change", "least_change_taken_as_resolved": "57%"}, "Tauc gap": {"bar": "missed, with an error in a change of 23%, against a bar of 9% and 39% for predicting no change", "least_change_taken_as_resolved": "26%"}, "mean bond length": {"bar": "missed, with an error in a change of 2.7% among films, against a bar of 2% and 22% for predicting no change", "least_change_taken_as_resolved": "4%"}, "mean coordination number": {"bar": "missed, with an error in a change of 13% (15% among films), against a bar of 10% and 69% for predicting no change", "least_change_taken_as_resolved": "17%"}}}, "density_g_per_cm3": {"mean": 3.635, "standard_error": 0.069, "cells": 6}, "youngs_modulus_gpa": {"mean": 61.127, "standard_error": 4.715, "cells": 6}, "refractive_index": {"mean": 1.69, "standard_error": 0.014, "cells": 4}, "static_dielectric_constant": {"mean": 9.089, "standard_error": 0.514, "cells": 4}, "tauc_gap_ev": {"mean": 6.628, "standard_error": 0.098, "cells": 4}, "mean_coordination": {"mean": 4.496, "standard_error": 0.042, "cells": 6}, "mean_bond_length_angstrom": {"mean": 1.941, "standard_error": 0.01, "cells": 6}, "formation_energy_ev_per_atom": {"mean": -2.989, "standard_error": 0.01, "cells": 6}, "reuss_lower_bound_on_youngs_modulus_gpa": 50.761, "neighbours": {"B": {"O": {"number": 3.122, "median_distance_angstrom": 1.383}}, "La": {"O": {"number": 7.787, "median_distance_angstrom": 2.533}}, "O": {"B": {"number": 1.099, "median_distance_angstrom": 1.383}, "La": {"number": 1.277, "median_distance_angstrom": 2.533}, "Si": {"number": 0.452, "median_distance_angstrom": 1.627}}, "Si": {"O": {"number": 4.0, "median_distance_angstrom": 1.627}}}, "spectrum": {"note": "Near and below the gap it includes the defect states that so fast a quench leaves.", "photon_energy_ev": [5.6, 6.1, 6.6, 7.1, 7.6, 8.1, 8.6, 9.1, 9.6], "epsilon_2": [0.0, 0.0, 0.03, 0.172, 0.574, 1.32, 2.004, 2.413, 2.758]}, "notes_on_the_results": {"remarks": ["HSE06's highest filled and lowest empty levels at Γ, which may be a defect's, lie 6.29, 6.19, 6.14, 6.49 eV apart in the cells. It puts the six levels on each side of the gap 1.20 eV further apart, on average, than r²SCAN+U does.", "Tauc's line is fitted to the cells' mean r²SCAN+U spectrum of independent electrons, raised by that much, where α is 30,000 to 200,000 cm⁻¹. α first reaches 10,000 cm⁻¹ at 6.80 eV and 100,000 cm⁻¹ at 7.60 eV.", "The cells' own indices are 1.710, 1.650, 1.705, 1.694, and those cells' mean density is 3.645 g/cm³."]}, "run_times": ["melt and quench on the learned potential PET-MAD-S 1.6 (with VASP's single points, to correct its pressure), 6 runs (101 atoms): 3,944 to 6,365 s each on 4 vCPUs (AMD EPYC, Intel Xeon).", "r²SCAN+rVV10 relaxation in VASP, 6 runs (101 atoms): 315 to 1,045 s each on 16 vCPUs (AMD EPYC, Intel Xeon).", "r²SCAN response to a field in VASP, 4 runs (101 atoms): 1,094 to 2,344 s each on 16 vCPUs (AMD EPYC, Intel Xeon).", "r²SCAN+rVV10 force constants in VASP, 4 runs (101 atoms): 788 to 1,355 s each on 16 vCPUs (AMD EPYC, Intel Xeon).", "r²SCAN+rVV10 elastic constants in VASP, 6 runs (101 atoms): 1,079 to 1,410 s each on 16 vCPUs (AMD EPYC, Intel Xeon).", "HSE06 levels in VASP, 4 runs (101 atoms): 135 to 265 s each on 16 vCPUs (AMD EPYC, Intel Xeon).", "r²SCAN response to a field in VASP (again, by damped steps, as the Born charges had missed their sum rule) (101 atoms): 2,265 s on 16 vCPUs (AMD EPYC).", "r²SCAN+U levels in VASP, 4 runs (101 atoms): 148 to 197 s each on 4 vCPUs (AMD EPYC, Intel Xeon).", "r²SCAN+U optical spectrum in VASP, 4 runs (101 atoms): 554 to 886 s each on 16 vCPUs (AMD EPYC)."]}